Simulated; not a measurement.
{"formula": "Ba3Ir2Ga4", "space_group": "C2/m", "property": "relaxed structure and formation energy", "method": {"name": "r²SCAN", "program": "dft", "known_error": "On alloys and other crystals with few anions or none in our tests, it missed measured formation enthalpies by 0.05 eV per atom and volumes by 1.5% on average. Its competing phases and elements may have used any of our builds. Put on one zero, their energies agreed within 0.13 meV per atom in nine of ten, but about one magnetic run in fifty ended in another state."}, "notes": ["A learned potential took the relaxation's first steps, and DFT finished it. No distortion of lower symmetry was looked for, except any that an order of spins or orbitals brings, so the crystal may be unstable against one.", "The values with spin–orbit coupling rest on a further run, with no atom moved. All the others leave it out.", "The hull is built from a list of measured and predicted phases of these elements, in the same method. Most of those were relaxed by a learned potential and then loosely by DFT, which in a few left the potential's cell as it was.", "In our tests the cohesive energies of 22 transition metals missed by 0.4 eV per atom on average, and a compound carries its elements' errors in proportion.", "The states at the Fermi level are averaged over about 0.1 eV.", "A label such as Ba1 counts that element's sites, in the structure's order.", "The formation energy is relative to bcc Ba, fcc Ir and α-Ga.", "Our list of phases has no other structure of this formula, so none was compared."], "values": {"formation_energy_eV_per_atom": -0.497, "energy_above_hull_meV_per_atom": 79, "cohesive_energy_eV_per_atom": 4.02, "band_gap_eV": 0.0, "states_at_fermi_level_per_eV_per_atom": 0.6, "unenhanced_sommerfeld_coefficient_mJ_per_K2_per_mol_of_atoms": 1.41, "density_g_per_cm3": 7.57, "volume_Å3_per_atom": 26.21, "magnetic_order": "none", "formation_energy_with_spin_orbit_eV_per_atom": -0.489, "band_gap_with_spin_orbit_eV": 0.0, "states_at_fermi_level_with_spin_orbit_per_eV_per_atom": 0.61, "dimensions_of_bonding": 3, "is_polar": false, "nearest_neighbours_Å": {"Ir–Ga": 2.44, "Ba–Ir": 3.28, "Ba–Ga": 3.4}, "neighbours": {"Ba1": "8 Ga (2 at 3.46, 4 at 3.48 and 2 at 3.67 Å) and 4 Ba at 3.93 Å", "Ba2": "4 Ir (1 at 3.28, 2 at 3.43 and 1 at 3.63 Å), 8 Ga at 3.40 to 3.66 Å and 3 Ba (1 at 3.66 and 2 at 3.93 Å)", "Ir": "4 Ga (1 at 2.44, 2 at 2.48 and 1 at 2.52 Å), 4 Ba (1 at 3.28, 2 at 3.43 and 1 at 3.63 Å) and 2 Ir at 3.31 Å", "Ga1": "3 Ir (2 at 2.48 and 1 at 2.52 Å) and 6 Ba at 3.43 to 3.66 Å", "Ga2": "1 Ir at 2.44 Å, 2 Ga at 2.95 Å and 6 Ba at 3.40 to 3.67 Å"}, "lowest_mixture_of_other_formulas": [{"formula": "BaIr2Ga2", "space_group": "Fddd", "share_of_atoms": 0.556, "formation_energy_eV_per_atom": -0.648, "structure_is_from": "OQMD"}, {"formula": "Ba8Ga7", "space_group": "P2_13", "share_of_atoms": 0.256, "formation_energy_eV_per_atom": -0.468, "structure_is_from": "the Materials Project"}, {"formula": "Ba5Ga6", "space_group": "P6_3/mcm", "share_of_atoms": 0.188, "formation_energy_eV_per_atom": -0.515, "structure_is_from": "the Materials Project"}], "energy_above_that_mixture_meV_per_atom": 79}, "structure": {"cell": {"a": 12.181, "b": 4.616, "c": 8.602, "beta": 102.72}, "sites": [["Ba", "2a", 0, 0, 0], ["Ba", "4i", 0.397, 0, 0.3096], ["Ir", "4i", 0.299, 0, 0.6353], ["Ga", "4i", 0.1355, 0, 0.3977], ["Ga", "4i", 0.2814, 0, 0.9122]], "relaxed_in": "r²SCAN", "before_relaxation": {"source": "a calculated one from the Alexandria database", "space_group": "C2/m", "cell": {"a": 12.179, "b": 4.671, "c": 8.701, "beta": 102.6}, "sites": [["Ba", "2a", 0, 0, 0], ["Ba", "4i", 0.3963, 0, 0.3069], ["Ir", "4i", 0.2999, 0, 0.6321], ["Ga", "4i", 0.1324, 0, 0.3986], ["Ga", "4i", 0.2829, 0, 0.9101]]}}, "notes_on_the_results": {"notes": ["No lower state came from starting with parallel or opposed spins."]}, "run_times": {"relaxation_and_ground_state": ["The learned potential PET-MAD, first guess at the structure, which DFT may not use (9 atoms): 14 s on 4 vCPUs (Intel Xeon).", "r²SCAN single point, 4 runs (9 atoms): from 12 s (192 k-points, light settings) to 18 s (50 k-points, spin-polarised) on 4 vCPUs (AMD EPYC), summing to 62 s.", "r²SCAN single point, 8 runs: from 9 s (9 atoms, 432 k-points) to 29 s (18 atoms, 96 k-points, spin-polarised, light settings) on 16 vCPUs (AMD EPYC), summing to 2.0 min.", "r²SCAN relaxation (9 atoms, 192 k-points, 7 steps): 18 s on 16 vCPUs (AMD EPYC).", "r²SCAN single point with band energies (9 atoms, 200 k-points, bands at 282 k-points): 20 s on 16 vCPUs (AMD EPYC).", "r²SCAN single point with density of states (9 atoms, 100 k-points, 800-point k-mesh for the density of states): 12 s on 16 vCPUs (AMD EPYC).", "r²SCAN+SOC single point with density of states (9 atoms, 100 k-points, 800-point k-mesh for the density of states): 44 s on 16 vCPUs (AMD EPYC).", "Together these used 62 vCPU-minutes."]}}